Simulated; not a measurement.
{"formula": "AgHgCdCl5", "space_group": "C2/c", "property": "Bader charges", "method": {"name": "r²SCAN+rVV10, with Bader's analysis of the density", "program": "our DFT code", "known_error": "In our tests on over 100 crystals, our DFT code's and VASP's mean charges of an element differed by 0.01 e in the median, and by about 0.3 e at most, in perchlorates, where our DFT code's match a calculation with all the electrons."}, "notes": ["Sites are numbered by element in the order of the structure's list, and are given only where an element's atoms differ by 0.05 e or more.", "A Bader charge is not an oxidation state: in a salt it's usually smaller, and in an alloy it also counts how the atoms share the space.", "Our own script averages the atoms' charges, and gives any maximum of the density on a bond between two like atoms of a non-metal or metalloid to those atoms.", "The values leave out spin–orbit coupling.", "The remaining notes are on the crystal's structure and ground state.", "r²SCAN+rVV10 puts Cu's and Ag's filled d levels too high, so such a compound's gap is typically 1 to 2 eV too narrow, and can close."], "values": {"mean_charges_e": {"Ag": 0.63, "Hg": 0.91, "Cd": 1.23, "Cl": -0.55}, "charges_of_unlike_sites_e": {"Cl1": -0.61, "Cl2": -0.59, "Cl3": -0.49}, "mean_basin_volumes_Å3": {"Ag": 23.1, "Hg": 24.2, "Cd": 15.6, "Cl": 30.4}}, "structure": {"cell": {"a": 10.068, "b": 9.818, "c": 9.911, "beta": 116.36}, "sites": [["Ag", "4e", 0, 0.0314, 0.25], ["Hg", "4e", 0, 0.4388, 0.25], ["Cd", "4c", 0.25, 0.25, 0], ["Cl", "4e", 0, 0.7805, 0.25], ["Cl", "8f", 0.111, 0.2224, 0.1576], ["Cl", "8f", 0.2035, 0.4809, 0.4925]], "relaxed_in": "r²SCAN+rVV10", "starting_structure": "a calculated one from the Alexandria database"}, "ground_state": {"method": "r²SCAN+rVV10", "program": "our DFT code", "energy_above_hull_meV_per_atom": 79, "magnetic_order": "none"}, "run_times": {"this_property": ["Our DFT code, r²SCAN+rVV10 single point with Bader charges (16 atoms, 96 k-points): 17 s on 16 vCPUs (Intel Xeon)."]}}